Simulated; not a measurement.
{"formula": "Ag3NSeO3", "space_group": "R3c", "property": "surface energy and band edges", "of": {"face": "(1 1 -2 0)", "termination": "Ag, with O at 0.50 Å beneath it as cut"}, "method": {"name": "r²SCAN on a slab, with HSE06 for the band edges that are marked so", "program": "dft", "known_error": "In our tests on ten faces, ionisation energies were on average 0.4 eV off in HSE06 and 0.8 in r²SCAN, and up to 1.1 and 1.7 too low (MgO), and seven faces' affinities 0.3 and 0.4 eV off on average, and up to 0.9 and 1.2; the surface energy is untested."}, "notes": ["The slab is bare and stoichiometric. A learned potential (PET-OMat) chose its cut and starting positions, from which r²SCAN relaxed it, with its middle held. A reconstruction may have been missed.", "The remaining notes are on the crystal's structure and ground state.", "r²SCAN puts Cu's and Ag's filled d levels too high, so such a compound's gap is typically 0.8 to 1.5 eV too narrow, and can close."], "values": {"surface_energy_J_per_m2": 0.48, "ionisation_energy_eV": 5.46, "electron_affinity_eV": 4.52, "ionisation_energy_hse06_eV": 6.04, "electron_affinity_hse06_eV": 4.18, "gap_at_face_eV": 0.94, "tensile_surface_stress_averaged_over_directions_N_per_m": 0.2, "outer_atoms_move_out_from_slab_middle_A": {"Ag": -0.63}}, "structure": {"cell": {"a": 8.462, "c": 11.555}, "sites": [["Ag", "18b", 0.0609, 0.2614, 0], ["N", "6a", 0, 0, 0.068], ["Se", "6a", 0, 0, 0.2174], ["O", "18b", 0.0733, 0.2086, 0.2726]], "relaxed_in": "r²SCAN", "starting_structure": "a measured one from the Crystallography Open Database", "slab": {"atoms": 80, "thickness_A": 21.2, "surface_cell": {"a": 6.22, "b": 9.12, "gamma": 84.1}}}, "ground_state": {"method": "r²SCAN", "program": "dft", "energy_above_hull_meV_per_atom": 327, "magnetic_order": "none"}, "notes_on_the_results": {"notes": ["The cut breaks 7.1 Ag–O (2.18 Å) bonds per nm², besides 7.1 Ag–Ag (3.13 Å) and 7.1 Ag–O (2.78 Å) contacts, for the two new faces together."]}, "run_times": {"this_property": ["The learned potential PET-OMat, first guess at the structure, which DFT may not use (16 atoms): 18 s on 4 vCPUs (AMD EPYC).", "The learned potential PET-OMat, screening and relaxations of candidate slabs, 3 runs (at most 128 atoms): from 2.3 min (1 face) to 10 min (12 faces) on 16 vCPUs, summing to 16 min.", "r²SCAN single point, 21 runs: from 19 s (48 atoms, 6 k-points, cell with vacuum) to 17 min (160 atoms, 28 k-points, cell with vacuum) on 16 vCPUs, summing to 78 min.", "r²SCAN single point, 3 runs (16 atoms): from 39 s (144 k-points) to 43 s (150 k-points) on 4 vCPUs (AMD EPYC), summing to 2.0 min.", "r²SCAN relaxation in a fixed cell, 8 runs (cell with vacuum): from 97 s (48 atoms, 12 k-points, 9 steps) to 20 min (160 atoms, 15 k-points, 10 steps) on 16 vCPUs, summing to 53 min.", "r²SCAN single point, 2 runs (cell with vacuum): 75 s (96 atoms, 6 k-points) and 14 min (160 atoms, 28 k-points) on 16 vCPUs (AMD EPYC).", "r²SCAN single point with band energies (160 atoms, 28 k-points, bands at 17 k-points, cell with vacuum): 19 min on 16 vCPUs (AMD EPYC).", "HSE06 single point (16 atoms, 80 k-points): 49 s on 16 vCPUs (AMD EPYC).", "r²SCAN single point with band energies, 2 runs (16 atoms, bands at 1 k-point): 17 s (80 k-points) and 18 s (108 k-points) on 4 vCPUs (AMD EPYC).", "r²SCAN single point with band energies, 2 runs (bands at 17 k-points, cell with vacuum): 3.2 min (80 atoms, 20 k-points) and 8.3 min (96 atoms, 42 k-points) on 16 vCPUs (AMD EPYC).", "HSE06 single point (96 atoms, 6 k-points, cell with vacuum): 13 min on 32 vCPUs (Intel Xeon).", "HSE06 single point (64 atoms, 9 k-points, cell with vacuum): 9.2 min on 16 vCPUs (AMD EPYC).", "HSE06 single point (48 atoms, 6 k-points, cell with vacuum): 20 min on 16 vCPUs (AMD EPYC).", "Together these used 66 vCPU-hours.", "These runs were for 5 cuts of its faces together."]}}